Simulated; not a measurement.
{"formula": "AgCu3Ni4O12", "space_group": "Im-3", "property": "electric field gradients and quadrupole couplings", "method": {"name": "r²SCAN+U (U = 3 eV on Cu and 2.4 eV on Ni)", "program": "our DFT code", "known_error": "In our tests on 74 crystals, none a known magnet or with a U, 83 quadrupole couplings lay typically 10% from the measured ones, but small ones can be far off, and in four salts with nearly degenerate d orbitals Fe's Mössbauer splittings were mostly 1.6 to 3 times too large."}, "notes": ["The gradients are for atoms at rest. Vzz is the tensor's principal value of largest size. A coupling is the size of eQVzz/h, for the isotope's tabulated quadrupole moment Q (Stone, IAEA, INDC(NDS)-0833, 2021).", "The gradient at Ni is less sure than the known error says. In our repeats of gradients over 0.3 × 10²¹ V/m² that passed our other checks, our DFT code's and VASP's sizes differed by over a quarter at 17 of 48 sites of Ni and 12 of 44 of Ir, against 4% of all others.", "The gradients are those of the magnetic state, whose order, uneven filling of the orbitals or slight distortion can give a site a gradient or an asymmetry that the structure's symmetry forbids. Where it makes a site's atoms differ, the largest is given. An NQR line leaves out the hyperfine field of that order, which would split it.", "The remaining notes are on the crystal's structure and ground state.", "r²SCAN+U can choose the wrong magnetic order, or give one to a crystal that really has none."], "caution": "Some of these results are doubtful; see the notes after them.", "values": {"sites": {"Ag": {"Vzz_1e21_V_per_m2": 0.0}, "Cu": {"Vzz_1e21_V_per_m2": -11.9, "asymmetry": 0.13, "Vzz_axis": "along ⟨100⟩", "isotope": "63Cu", "quadrupole_coupling_size_MHz": 63.5, "highest_NQR_line_MHz": 31.9}, "Ni": {"Vzz_1e21_V_per_m2": -1.51, "asymmetry": 0.0, "isotope": "61Ni", "quadrupole_coupling_size_MHz": 5.92, "highest_NQR_line_MHz": 2.96}, "O": {"Vzz_1e21_V_per_m2": -11.7, "asymmetry": 0.16, "isotope": "17O", "quadrupole_coupling_size_MHz": 7.25, "highest_NQR_line_MHz": 2.16}}}, "structure": {"cell": {"a": 7.187}, "sites": [["Ag", "2a", 0, 0, 0], ["Cu", "6b", 0, 0.5, 0.5], ["Ni", "8c", 0.25, 0.25, 0.25], ["O", "24g", 0, 0.1752, 0.313]], "relaxed_in": "r²SCAN+U (U = 3 eV on Cu and 2.4 eV on Ni)", "starting_structure": "a calculated one from the Open Quantum Materials Database"}, "ground_state": {"method": "r²SCAN+U", "program": "our DFT code", "energy_above_hull_meV_per_atom": 134, "magnetic_order": "ferrimagnetic"}, "notes_on_the_results": {"notes": ["Among the atoms of Cu, Vzz lies along 3 different directions.", "By Löwdin's projections, Cu's d orbitals hold 9.18 electrons, and dxy + dx²−y² − (dxz + dyz)/2 − dz² is −0.68, with z along the axis of Vzz. These counts move charge from anions to cations, so they compare only between sites with like neighbours, and to about 0.03 electron. A positive imbalance makes Vzz more positive, but uneven p orbitals, which aren't counted, often outweigh it.", "At Ni and O, a coarser mesh of k-points may change the gradient by up to a quarter, or by 0.04 × 10²¹ V/m² where it is small.", "The remaining notes are on the crystal's structure and ground state.", "The electrons with a U may settle in several states, and this is the lowest that a search found in this cell.", "The crystal comes out as a metal with its U, which suits insulators: a U favours moments, and an order of charges or orbitals that would open a gap can be missed."]}, "run_times": {"this_property": ["Our DFT code, r²SCAN+U single point with electric field gradients, 2 runs (20 atoms, spin-polarised): 37 s (8×8×8 k-mesh) and 71 s (10×10×10 k-mesh) on 16 vCPUs (Intel Xeon).", "Our DFT code, r²SCAN+U single point (20 atoms, 8×8×8 k-mesh, spin-polarised): 42 s on 16 vCPUs (Intel Xeon).", "Together these used 40 vCPU-minutes."]}}